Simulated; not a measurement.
{"step": "Ir(acac)3* + O* → Ir(CH3C(O)CC(CH3)O)(acac)2* + OH*", "covered_by": "O*, 8 in the cell, or 5.0 a nm²", "abbreviations": {"acac": "acetylacetonate, C5H7O2"}, "face": "Ir(111)", "about": "Part of a network of reactions for the thermal atomic layer deposition of Ir on itself. The slab was cut from the crystal at rev-vdW-DF2's lattice (a = 3.859 Å), and is 11.1 Å thick, with its lowest 67% of atoms held. In rev-vdW-DF2's tests of this slab with Cl, CO and an adatom, a finer k-mesh than the energies' moved an energy of adsorption by up to 0.02 eV (1.0%), a wider cell (where the site was the same) by 0.05 eV (2.3%), and more held layers by 0.06 eV (2.9%), where the percentages are of those energies' mean size.", "method": "Plane-wave PAW DFT in our DFT code. rev-vdW-DF2 made the structures and vibrations, from starts that learned potentials proposed, and r²SCAN+rVV10, optB88-vdW and RPBE are single points on those structures. optB88-vdW is close kin to rev-vdW-DF2, so their agreement shows little. RPBE has no dispersion, so it binds large fragments too weakly, to the slab and to each other. A star marks what is adsorbed. Energies are electronic, with no zero-point energy unless they say so. PET-MAD ran with D3 dispersion. The slab is Ir150, with its lowest 100 atoms held, in a cell of 1.61 nm² by 32.5 Å, with a dipole correction. Its k-mesh is 2×2 shifted for structures and 3×3 shifted for energies, which are extrapolated from a Gaussian smearing of 0.2 eV. Each energy had a search for lower electronic states. rev-vdW-DF2's also tested for a magnet, and the other methods have spin only where it found one. In a bond or a structure the slab's atoms are marked (s) and the layer's (l), and z is from the slab's highest atom under the layer alone. Atoms count as bonded within 1.22 times the sum of their covalent radii plus 0.1 Å, and hollows of different stacking aren't told apart. Wavenumbers are with the slab held still, so by the reduced mass the stretch of a bond to one of its atoms is too low, by up to about half where that atom is much the lighter. The layer is held still too, so the stretch of a heavy atom's bond to one of its light atoms can be several times too low. The layer's copies are spectators, and whatever the equation names is added to them. Every structure has that same count, which stay whole on the slab but are arranged anew, and its energy is taken against the layer alone, as its own search arranged it, which needn't be the lowest way. What is added can squeeze the spectators into the rest of a small cell, which can cost more than on a wide face at this coverage. Only a metal atom that is added, bare or in a complex, may bond to spectators, and not if one of its ligands is their like. Any other bond to one counts as another species, and so as another step. Whether such a layer would form, or last at a process's temperature, isn't tested here. Each reactant and product is at its lowest found, in a cell of its own with the whole layer. But Ir(acac)3* was sought by landing the free molecule, so a lower form may lie behind a barrier. A path may pass through such a form, and the values still count from the given one.", "the_layer_alone_in_rev-vdW-DF2": {"copies_by_their_bonds": {"O to 3 Ir": 8}}, "search": "The learned potential PET-MAD began 18 scans and 40 guesses with the bonds half made, tried tops in 80 further arrangements of the spectators, and refined the lowest. A further search put DFT's top on the clean face among the spectators. DFT tried only the lowest few paths, and a lower one may exist. Moves between sites, of the spectators too, are taken to be faster than the step.", "known_errors": ["Against 15 barriers of small molecules on Ru, Rh, Ir and NiAl, derived from measurements (three are those of functionals that match molecular beams, one of them RPBE), the mean absolute error was 0.41 eV (46% of the mean size) in rev-vdW-DF2, 0.50 (55%) in r²SCAN+rVV10, 0.35 (39%) in optB88-vdW and 0.16 (18%) in RPBE. On average rev-vdW-DF2 put the 7 from the gas 0.56 eV (77%) too low, the 5 splittings on the surface 0.29 eV (31%) too low and the 3 recombinations 0.28 eV (22%) too high. In rev-vdW-DF2, 29 differences between them of over 0.2 eV (0.87 on average) were 58% off, and 86% had the right sign. So rev-vdW-DF2 missed our pass mark (0.2 eV and 25%, with differences under 50% off and 85% right in sign). RPBE met it. Trends between faces are barely tested. No measured case had a halogen, a precursor or a large ligand, or was on Mo or a silicide.", "In all 26 whole reactions that were checked against tabulated enthalpies (of metal halides, carbonyls and RuO₄), all four methods put the way from the gaseous precursor to the film too far uphill, by a mean 1.6 to 1.9 eV a molecule (47% to 57% of the mean size). Their spread doesn't show this error, and how it's shared among the steps is unknown.", "That check is of clean faces. Among spectators only two values were checked, water's binding among O on Ru and CO's barrier to burning among O on Rh (with 0.44 of a layer, against the measured 0.5), and the mean absolute error was 0.18 eV (20% of the mean size) in rev-vdW-DF2, 0.33 (37%) in r²SCAN+rVV10, 0.18 (21%) in optB88-vdW and 0.27 (30%) in RPBE. These are too few for a pass.", "A lower arrangement may exist. A fragment that is no step's reactant has seldom had such a start.", "Of 161 random states and tops on covered faces, a search twice as long from another seed found one lower by over 0.1 eV for 29 (18%), by 1.12 eV at most, and only a higher one for 25. It found one for 1 of the 2 that had none.", "In 14 random cases with no spin in the narrower cells, VASP's r²SCAN+rVV10 gave the saddles' heights over their two ends within 0.008 eV of this program's on average (1.0% of their mean size), and 0.04 eV at worst."], "outcome": "The top is a saddle that was converged on DFT's forces, with a negative curvature along its mode. DFT relaxations from its two sides gave the structures before and after it. Those could stop at 0.05 eV/Å, so either may be a shelf and no true minimum.", "top_above_the_reactants_eV": {"covered": {"rev-vdW-DF2": 0.93, "r²SCAN+rVV10": 1.3, "optB88-vdW": 0.85, "RPBE": 0.52, "range": "0.78 eV, 87% of their mean size (0.45 eV without RPBE)"}, "clean": {"rev-vdW-DF2": 1.43, "r²SCAN+rVV10": 1.59, "optB88-vdW": 1.37, "RPBE": 1.17}}, "rise_of_the_top_from_the_clean_face_eV": {"rev-vdW-DF2": 0.4, "r²SCAN+rVV10": 0.55, "optB88-vdW": 0.22, "RPBE": 0.35, "range": "0.33 eV, 87% of their mean size (0.33 eV without RPBE)", "signs": "agree"}, "rates": {"about": "By transition-state theory, at kT/h over the highest in free energy of the top and the two sides, with no tunnelling, diffusion or count of equivalent paths. Where two fragments meet, a constant is per site, and is to be multiplied by both coverages. The adsorbate's atoms vibrate harmonically on a rigid slab, with imaginary modes and those under 50 cm⁻¹ raised to that, which understates the entropy of what is loosely bound. They leave out the layer's own vibrations and the entropy of its arrangements. The products apart have no energy here, so no rise to them is counted.", "°C": [200, 300, 400], "forward": {"rev-vdW-DF2_zero_point_change_to_the_top_eV": -0.15, "rev-vdW-DF2_prefactor_over_the_top_at_300_°C_per_s": "3.0e+13", "log10_rate_constant_per_s": {"rev-vdW-DF2": [5.1, 6.6, 7.7], "r²SCAN+rVV10": [1.2, 3.4, 5.0], "optB88-vdW": [5.9, 7.3, 8.3], "RPBE": [9.5, 10.2, 10.8], "range": [8.3, 6.8, 5.8], "range_without_RPBE": [4.7, 3.9, 3.3]}}}, "in_rev-vdW-DF2": {"apart": {"Ir(acac)3*": "C to 1 Ir (×3); O to 1 Ir", "O*": "O to 3 Ir"}, "along_the_path": {"before": {"eV_against_the_top_on_the_structures_mesh": -0.11, "parting_C22–H23_Å": 1.12, "forming_H23–O44_Å": 1.74, "bonded": "C to 1 Ir (×2); O to 1 Ir (×2)"}, "top": {"eV_against_the_top_on_the_structures_mesh": 0.0, "parting_C22–H23_Å": 1.27, "forming_H23–O44_Å": 1.31, "bonded": "C to 1 Ir (×2); O to 1 Ir (×2)"}, "after": {"eV_against_the_top_on_the_structures_mesh": -0.44, "parting_C22–H23_Å": 2.07, "forming_H23–O44_Å": 0.98, "bonded": "C to 1 Ir (×2); O to 1 Ir (×2)"}}, "at_the_top": {"bonds_to_the_slab_Å": {"C20–Ir(s)": [2.16], "O21–Ir(s)": [2.12], "C22–Ir(s)": [2.09], "O44–Ir(s)": [1.86]}, "own_bonds_Å": {"C2–C6": 1.5, "Ir1–O7": 2.01, "C6–O7": 1.29, "C6–C8": 1.4, "C8–C10": 1.4, "C10–C11": 1.5, "Ir1–O15": 1.99, "C10–O15": 1.29, "C16–C20": 1.52, "Ir1–O21": 2.06, "C20–O21": 1.46, "C20–C22": 1.5, "C22–H23": 1.27, "C22–C24": 1.45, "C24–C25": 1.49, "Ir1–O29": 2.04, "C24–O29": 1.28, "C30–C34": 1.5, "Ir1–O35": 2.02, "C34–O35": 1.29, "C34–C36": 1.41, "C36–C38": 1.4, "C38–C39": 1.5, "Ir1–O43": 2.0, "C38–O43": 1.29}, "bader_charge_e": -0.48, "bader_charges_e": {"Ir1": 1.61, "C2": 0.02, "C6": 0.72, "O7": -1.05, "C8": -0.03, "C10": 0.72, "C11": 0.02, "O15": -1.04, "C16": 0.02, "C20": 0.31, "O21": -0.91, "C22": -0.25, "C24": 0.76, "C25": 0.01, "O29": -1.05, "C30": 0.0, "C34": 0.73, "O35": -1.05, "C36": -0.04, "C38": 0.72, "C39": 0.03, "O43": -1.04, "O44": -0.75}, "work_function_eV": {"the_layer_alone": 6.11, "with_it": 4.62}, "wavenumbers_cm-1": "945i 25 29 35 53 57 66 78 89 93 98 104 111 116 153 163 167 168 173 185 197 201 214 219 236 241 247 258 272 277 285 290 300 310 316 341 354 379 425 437 443 466 473 474 512 534 535 553 610 634 639 646 656 673 685 691 702 726 763 775 776 885 921 923 941 948 949 987 991 994 999 1002 1006 1007 1011 1017 1018 1019 1036 1108 1135 1185 1192 1249 1255 1270 1296 1336 1338 1342 1347 1349 1352 1362 1384 1389 1391 1404 1411 1413 1414 1419 1421 1422 1426 1432 1437 1443 1509 1521 1523 1525 2675 2937 2937 2938 2944 2957 2987 3003 3005 3006 3010 3013 3045 3046 3046 3053 3055 3057 3103 3115", "to_the_nearest_spectators_Å": ["H32–O(l) 2.40", "H18–O(l) 2.49", "H14–O(l) 2.63"], "structure_Å": "Ir1 0.00 0.00 3.71; C2 -2.43 -3.21 5.16; H3 -2.18 -4.19 5.58; H4 -3.12 -3.37 4.31; H5 -2.96 -2.60 5.91; C6 -1.21 -2.49 4.65; O7 -1.38 -1.21 4.53; C8 -0.06 -3.20 4.34; H9 -0.07 -4.27 4.54; C10 1.11 -2.70 3.75; C11 2.29 -3.59 3.55; H12 3.01 -3.13 2.85; H13 2.80 -3.75 4.51; H14 1.99 -4.58 3.17; O15 1.28 -1.48 3.35; C16 -3.36 -0.13 2.90; H17 -4.35 0.29 2.67; H18 -3.40 -1.22 2.84; H19 -3.11 0.16 3.94; C20 -2.36 0.45 1.92; O21 -1.03 -0.15 1.94; C22 -2.16 1.94 1.98; H23 -3.35 2.40 2.09; C24 -1.52 2.49 3.16; C25 -1.56 3.96 3.45; H26 -1.67 4.11 4.53; H27 -0.59 4.40 3.14; H28 -2.35 4.47 2.90; O29 -0.99 1.76 4.06; C30 3.34 2.59 2.99; H31 3.71 2.13 2.03; H32 2.81 3.51 2.73; H33 4.23 2.82 3.59; C34 2.41 1.63 3.66; O35 1.41 1.24 2.95; C36 2.68 1.28 5.00; H37 3.61 1.68 5.42; C38 1.89 0.53 5.86; C39 2.31 0.29 7.28; H40 1.53 0.65 7.97; H41 2.42 -0.80 7.45; H42 3.26 0.78 7.51; O43 0.75 -0.01 5.56; O44 -4.61 2.60 1.79; Ir(s) -3.14 0.10 -0.06; Ir(s) -0.43 0.08 -0.07; Ir(s) -1.85 2.48 -0.01; Ir(s) -4.58 2.45 -0.07; O(l) 0.99 3.99 1.23; O(l) -3.27 -3.12 1.24; O(l) 3.56 -5.45 1.25"}}, "notes": ["Some of the clean face's values are from a cell of another width."], "run_times": ["a search for a fragment's layers with the learned potential PET-MAD (179 atoms): 2,130 s on 16 vCPUs (AMD EPYC).", "anneals by molecular dynamics, and relaxations with a learned potential, and not DFT (158 atoms): 141 s on one shared H100.", "relaxations with a learned potential, and not DFT (158 atoms): 1 s on one shared H100.", "rev-vdW-DF2 relaxation of a slab in our DFT code, 4 runs (158 atoms): 162 to 243 s each on 16 vCPUs (AMD EPYC).", "a run of our DFT code that needed more memory, 2 runs (158 atoms): 204 to 214 s each on 16 vCPUs (AMD EPYC).", "rev-vdW-DF2 single point on a slab in our DFT code, with a search for lower electronic states, 3 runs (158 to 202 atoms): 683 to 1,162 s each on 32 vCPUs (AMD EPYC).", "a search for a fragment's poses with the learned potential PET-MAD (193 atoms): 1,381 s on 16 vCPUs (AMD EPYC).", "a search for a step's saddles with the learned potential PET-MAD, 3 runs (194 to 202 atoms): 954 to 2,692 s each on 16 vCPUs (AMD EPYC).", "a search for a fragment's poses among spectators with the learned potential PET-MAD (201 atoms): 956 s on 16 vCPUs (AMD EPYC).", "rev-vdW-DF2 search for a saddle and its ends in our DFT code, with the learned potential PET-MAD choosing the steps, 3 runs (202 atoms): 1,501 to 4,770 s each on 16 vCPUs (AMD EPYC, Intel Xeon).", "r²SCAN+rVV10 single point on a slab in our DFT code, with a search for lower electronic states (158 atoms): 733 s on 16 vCPUs (AMD EPYC).", "optB88-vdW single point on a slab in our DFT code, with a search for lower electronic states (158 atoms): 217 s on 16 vCPUs (AMD EPYC).", "RPBE single point on a slab in our DFT code, with a search for lower electronic states (158 atoms): 166 s on 16 vCPUs (AMD EPYC).", "rev-vdW-DF2 single point on a slab in our DFT code, with a search for lower electronic states (158 atoms): 92 s on 16 vCPUs (AMD EPYC).", "r²SCAN+rVV10 single point on a slab in our DFT code, with a search for lower electronic states (202 atoms): 593 s on 32 vCPUs (AMD EPYC).", "optB88-vdW single point on a slab in our DFT code, with a search for lower electronic states (202 atoms): 233 s on 32 vCPUs (AMD EPYC).", "RPBE single point on a slab in our DFT code, with a search for lower electronic states (202 atoms): 185 s on 32 vCPUs (AMD EPYC).", "rev-vdW-DF2 force constants of an adsorbate by finite differences in our DFT code, 8 runs (202 atoms): 2,281 to 3,062 s each on 16 vCPUs (AMD EPYC, Intel Xeon)."]}